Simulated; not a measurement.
{"step": "Si–H → bare Si + H in a nearby bond, in a cell of charge −1", "site": "a dangling bond on Si, backed by two C and one N", "place": "0.6 Å into the 4H-SiC from interface 2, 4H-SiC(11-20) under nitrided SiO₂", "stack": "nitrided SiO₂ on 4H-SiC(11-20)", "series": ["H that leaves one passivated site, to end in a nearby bond (at H164, a dangling bond on Si, backed by two C and one N) in a stack of nitrided SiO₂ on 4H-SiC(11-20), by the charge"], "model": "The clean cell has 251 atoms and is 10.7 × 10.1 Å in the plane. It repeats 15 Å of 4H-SiC and 12 Å of amorphous SiO₂, with no vacuum. In the plane the 4H-SiC has r²SCAN's lattice constant (a = 3.078 Å). The film is one small, fully bonded network of about 2.3 g/cm³, which stands in for the glass. Each face has seven Si–O and one C–Si bonds to the film, with six threefold N atoms in place of C. The cell is one of 48 networks that were annealed by switching bonds under a model of springs, with four H atoms on chosen sorts of site. The learned potential PET-MAD relaxed the lowest, and r²SCAN chose among eight for a low energy, a clean gap, a small field in the channel and a usual density. The cell was aged until 47 anneals and pushes with PET-MAD proposed nothing that r²SCAN put 0.01 eV lower. r²SCAN then relaxed its atoms and its period. A real interface has many local structures, and this is only one.", "method": "Plane-wave PAW DFT in our DFT code, with waves that fade out about a cutoff of 510 eV and end at 561, the one k-point (¼, ¼, ¼) and 0.01 eV of Gaussian smearing. A model of springs sketched routes for this step, with its possible partners and the sides from which they meet. A learned potential followed those, and proposed 3 routes. The meta-GGA r²SCAN took a single point at each one's top, and relaxed the ends of the lowest 1, with all atoms free in a fixed lattice. It ran a climbing-image nudged elastic band of five inner images on 1 of them. The screened hybrid HSE06 then relaxed that route's ends and band again. The values in the double range-separated hybrid HISS are single points on HSE06's structures. A charge's periodic images are removed by this study's own solution of Komsa and Pasquarello's model for layered dielectrics. A band edge is the bulk's in the same functional, lined up by the potential in its layer. Every functional's start, top and end were solved with a search for lower electronic states. This is one step at one site of one model, and another mechanism can be lower. The energies have no vibrations, tunnelling or temperature.", "known_errors": "Against 10 measured activation energies of H₂'s reaction with dangling bonds and of the H's loss, with zero-point terms, HSE06 was 0.35 eV off on average (16% of their size). That missed our marks, but beat predicting no change between like cases. The others' mean misses were: HISS 0.36 eV (17%), r²SCAN 0.39 eV (18%). At the Si and Ge of a channel, its barriers counted from H₂ in the gas were on average 0.33 eV too low (21%), and its energies to free an H atom 0.48 eV too high (18%). Some of the measured barriers count from H₂ dissolved in the oxide, which could move that first error by 0.1 eV (6%) either way. Those are all in Si, SiGe, SiC or SiO₂, and no other material's, passivant's or step's energy was checked. In 162 cases drawn at random, a wider search from another seed found a top over 0.1 eV lower in r²SCAN for 11, by up to 1.05 eV (65% of its barrier). In 124 cases, VASP's r²SCAN barrier on the same structures differed by 0.01 eV on average (0.9%).", "notes": ["In HSE06 and r²SCAN H252 ends on C20 alone, and not midway in a bond.", "In HSE06, HISS and r²SCAN the start has an electron in the stack's own bands, or on atoms further from the site. Its energy then may depend on this thin cell, so no barrier or reaction energy uses it."], "conventions": "The reaction energy is the end's less the start's. Each is this route's own local minimum, with the reactants or the products side by side, and their lowest form can lie well under it. Atoms keep their numbers in the clean stack, but for added ones and the site's own H, which follow those, and z runs across the layers. Each near atom is given in one periodic image, so a bond may cross the cell's edge. An IAO charge is an atom's charge in our DFT code's intrinsic atomic orbitals. This thin cell's gap is wider than the bulk's, so it can hold a carrier on atoms that it would leave in a thick layer.", "bonds_in_HSE06": {"broken": ["Si1–C20", "Si1–H252"], "formed": ["C20–H252"]}, "reverse_barrier_eV": {"HSE06": 0.27, "HISS": 0.33, "r²SCAN": 0.22}, "eV over the neutral passivated site alone and an electron at the conduction edge of 4H-SiC": {"top": {"HSE06": 3.13, "HISS": 3.2, "r²SCAN": 3.09}, "end": {"HSE06": 2.86, "HISS": 2.87, "r²SCAN": 2.87}}, "paths": {"HSE06": {"distance_along_it_angstrom": [0.0, 0.48, 1.01, 1.61, 2.15, 2.47, 2.8], "uncorrected_energy_eV": [0.0, 0.35, 1.6, 2.07, 2.48, 2.29, 2.2], "lengths_angstrom": {"Si1–C20": [1.9, 2.01, 2.61, 2.89, 2.91, 2.95, 3.09], "Si1–H252": [1.47, 1.47, 1.47, 1.46, 1.6, 1.85, 1.99], "Si19–H252": [3.62, 3.38, 3.21, 2.82, 2.52, 2.37, 2.37], "C20–H252": [2.77, 2.57, 2.51, 2.08, 1.52, 1.19, 1.12]}}, "r²SCAN": {"distance_along_it_angstrom": [0.0, 0.48, 1.07, 1.59, 2.17, 2.49, 2.78], "uncorrected_energy_eV": [0.0, 0.35, 1.54, 1.96, 2.37, 2.2, 2.15], "lengths_angstrom": {"Si1–C20": [1.9, 2.03, 2.68, 2.9, 2.91, 2.96, 3.07], "Si1–H252": [1.48, 1.48, 1.47, 1.46, 1.6, 1.85, 1.96], "Si19–H252": [3.62, 3.4, 3.17, 2.82, 2.51, 2.38, 2.37], "C20–H252": [2.77, 2.59, 2.49, 2.09, 1.51, 1.19, 1.13]}}}, "hydrogen's_vibrations_in_r²SCAN": {"moving_atoms_with_all_others_held": ["H252"], "harmonic_modes_per_cm": {"start": [786, 809, 2225], "top": ["797i", 952, 1549], "end": [823, 942, 2402]}, "zero_point_energy_to_add_eV": {"barrier": {"H": -0.082, "D": -0.058}, "reverse_barrier": {"H": -0.103, "D": -0.073}, "reaction_energy": {"H": 0.021, "D": 0.015}}}, "rates": {"about": "Estimates as (kT/h) exp(−barrier/kT), with any zero-point term above, and with no entropy or tunnelling. They are for atoms that already lie as at that end, so the supply of a reactant isn't in them. A barrier under 0.15 eV has none, nor has a path with no top between its ends, or an end that is held or that lies over a dip. The isotope ratio is from the harmonic partition functions of the modes above. An error of 0.1 eV is a factor of 18 at 125 °C, and of 6 at 400 °C.", "reverse at 125 °C": {"log10_per_second": {"HSE06": 10.8, "HISS": 10.0}, "spread_in_decades": 0.8, "rate_over_that_with_D_for_every_moving_H": 2.6}, "reverse at 400 °C": {"log10_per_second": {"HSE06": 11.9, "HISS": 11.4}, "spread_in_decades": 0.5, "rate_over_that_with_D_for_every_moving_H": 1.9}}, "electrons_in_HSE06": {"gap of 4H-SiC, eV": 3.13, "start": {"iao_charges": {"H252": -0.12, "Si1": 1.02, "Si19": 1.16, "C20": -1.07}, "hirshfeld_spins": {"Si71": 0.02, "Si79": 0.02, "Si91": 0.02, "Si83": 0.02}}, "top": {"iao_charges": {"H252": 0.01, "Si1": 0.41, "Si19": 1.17, "C20": -1.06}, "hirshfeld_spins": {"Si1": 0.37, "C20": 0.15, "H252": 0.06}, "localised orbitals over the valence edge of 4H-SiC": [{"eV": 1.48, "spin": "down", "filling": 1.0, "largest_shares": {"Si1": 0.35, "C20": 0.15, "H252": 0.1, "C8": 0.08}}, {"eV": 2.68, "spin": "up", "filling": 1.0, "largest_shares": {"Si1": 0.28, "C20": 0.19, "H252": 0.13}}]}, "end": {"iao_charges": {"H252": 0.16, "Si1": 0.19, "Si19": 1.19, "C20": -1.01}, "hirshfeld_spins": {"Si1": 0.45, "Si176": 0.08}, "localised orbitals over the valence edge of 4H-SiC": [{"eV": 1.49, "spin": "down", "filling": 1.0, "largest_shares": {"Si1": 0.5, "C8": 0.15}}, {"eV": 3.08, "spin": "up", "filling": 1.0, "largest_shares": {"Si1": 0.4, "H252": 0.11}}]}}, "ends_in_HSE06": {"start": [{"atom": "H252", "bonds_angstrom": {"Si1": 1.474}}, {"atom": "Si1", "bonds_angstrom": {"H252": 1.474, "N2": 1.774, "C20": 1.897, "C8": 1.927}, "bond_angles_degrees": [106.4, 106.7, 108.6, 109.6, 109.9, 115.5]}, {"atom": "Si19", "bonds_angstrom": {"N6": 1.769, "C32": 1.877, "C38": 1.888, "C20": 1.89}, "bond_angles_degrees": [104.0, 108.1, 109.7, 110.6, 111.1, 113.3]}, {"atom": "C20", "bonds_angstrom": {"Si19": 1.89, "Si1": 1.897, "Si29": 1.905, "Si33": 1.919}, "bond_angles_degrees": [107.3, 107.3, 107.4, 109.6, 111.0, 114.0]}], "end": [{"atom": "H252", "bonds_angstrom": {"C20": 1.119}}, {"atom": "Si1", "bonds_angstrom": {"N2": 1.863, "C8": 2.095}, "bond_angles_degrees": [110.1]}, {"atom": "Si19", "bonds_angstrom": {"N6": 1.761, "C20": 1.855, "C32": 1.874, "C38": 1.889}, "bond_angles_degrees": [104.3, 105.2, 108.9, 110.8, 111.8, 115.9]}, {"atom": "C20", "bonds_angstrom": {"H252": 1.119, "Si19": 1.855, "Si29": 1.861, "Si33": 1.872}, "bond_angles_degrees": [102.4, 102.5, 111.4, 111.5, 112.2, 116.1]}]}, "near_atoms_in_HSE06_angstrom": {"start": {"H252": [0.04, 0.25, -1.38], "C20": [-0.14, -0.19, 1.34], "Si1": [0.77, 0.56, -0.14], "Si29": [-1.93, 0.46, 1.39], "Si19": [-0.1, -2.08, 1.39], "N2": [0.7, 2.32, 0.06], "C8": [2.55, -0.19, -0.22], "N6": [0.83, -2.79, 0.06], "N16": [-2.99, -0.17, 0.13], "Si33": [0.74, 0.43, 2.93], "O207": [-1.89, -2.03, -1.4], "Si11": [-0.88, 3.07, -0.11], "Si7": [2.46, -2.15, -0.18], "O210": [-1.5, 2.77, -1.6], "C32": [-1.87, -2.7, 1.35], "Si17": [1.65, 2.95, 1.41], "Si21": [3.41, 0.42, 1.42], "O245": [1.26, -1.29, -3.36], "C38": [0.77, -2.71, 2.94], "C48": [-2.77, -0.17, 2.96], "Si176": [3.66, 0.63, -1.53], "O229": [0.83, 1.19, -3.94], "Si39": [2.55, -2.11, 2.91], "C52": [-0.13, -0.18, 4.48], "Si47": [-2.76, -2.07, 2.94], "Si5": [0.77, -4.55, -0.02], "Si51": [-0.12, -2.08, 4.48], "Si31": [-1.85, -4.6, 1.39]}, "top, those over 0.1 Å from the start": {"H252": [0.0, 0.0, 0.0], "C20": [-0.24, -0.27, 1.48], "Si1": [1.02, 0.85, -0.89], "N2": [0.75, 2.42, 0.01], "C8": [2.65, -0.18, -0.28], "Si176": [3.75, 0.61, -1.58], "O229": [0.94, 1.24, -4.04]}, "end, those over 0.1 Å from the start": {"H252": [0.2, 0.05, 0.5], "C20": [-0.23, -0.26, 1.49], "Si1": [1.06, 0.93, -1.06], "N2": [0.75, 2.43, 0.0], "C8": [2.65, -0.19, -0.27], "O245": [1.35, -1.24, -3.4], "O229": [0.97, 1.25, -4.1]}}, "run_times": ["r²SCAN relaxation in our DFT code (251 atoms): 35 s on 16 vCPUs (AMD EPYC).", "r²SCAN single point with a search for lower states in our DFT code, 4 runs (251 atoms): 76 to 237 s each on 16 vCPUs (AMD EPYC).", "sketches of the reaction's routes from a model of springs: 5 s on 2 vCPUs (Intel Xeon).", "searches for saddles and their ends with a learned potential, and not DFT (251 atoms): 63 s on one shared H100.", "r²SCAN single point in our DFT code, 3 runs (251 atoms): 74 to 272 s each on 16 vCPUs (AMD EPYC, Intel Xeon).", "r²SCAN relaxation of a reaction's end in our DFT code, 2 runs (251 atoms): 86 to 206 s each on 16 vCPUs (AMD EPYC, Intel Xeon).", "r²SCAN elastic band in our DFT code (251 atoms): 3,886 s on 16 vCPUs (Intel Xeon).", "HSE06 relaxation in our DFT code (251 atoms): 246 s on 16 vCPUs (AMD EPYC).", "HSE06 single point with a search for lower states in our DFT code (251 atoms): 25 s on one H200.", "HSE06 relaxation of a reaction's end in our DFT code (251 atoms): 893 s on 16 vCPUs (Intel Xeon).", "HSE06 relaxation of a reaction's end in our DFT code (251 atoms): 19 s on one H100.", "HSE06 elastic band in our DFT code (251 atoms): 205 s on one H100.", "HSE06 single point with a search for lower states in our DFT code, 3 runs (251 atoms): 32 to 43 s each on one H100.", "HISS single point with a search for lower states in our DFT code, 3 runs (251 atoms): 47 to 82 s each on one H100.", "HISS single point with a search for lower states in our DFT code (251 atoms): 45 s on one H200.", "r²SCAN displacements of hydrogen in our DFT code, 3 runs (251 atoms): 315 to 424 s each on 16 vCPUs (AMD EPYC 9755, Intel Xeon, Intel Xeon 6975P-C)."]}